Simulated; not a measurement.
{"series": "Fluorite oxides with 2 Pb on cation sites and 2 anion vacancies, in a cell of 32 formula units, stress-free", "what_changes": "the host", "about": "These values are gathered from the members' own records, and the series may have further members that aren't given here. A pair of members is compared in the methods that have both. The methods disagree on it if two put it in opposite orders, each by more than any stated margin, and it's otherwise too close to tell if one is within that margin. Signs are counted likewise. A percentage is null where the mean size is within the margin. Agreement between methods doesn't show that they're right.", "quantities": [{"quantity": "the monoclinic (P2₁/c) phase's energy over the polar phase's, in meV per formula unit", "methods_and_checks": ["DFT, from structures that the learned potential PET-MAD proposed. Each semilocal functional has its own relaxations, and any other method is a single point on those of r²SCAN+rVV10. The nearest checks against measurements follow, for r²SCAN+rVV10. The tetragonal phase's energy over the monoclinic's at 0 K, against the heats of that change in hot HfO2 and ZrO2: 28% too high on 2 values (mark 30%); the change is 98% off. This missed our marks. Whether the dopants with which one lab found a high remanent polarisation (Y, La, Sr, Ba, Nd, Sm and Er) favour polar over monoclinic HfO2, at 6.25%, more than those with a low one (Al, Ga, In, Mg, Co and Ni): 42 of 42 pairs go the right way. This met our marks. The order within either group wasn't tested. Which way HfO2's phases move with more Y, Sr, Ba, Mg or Ce, against experiment: 5 of 6 go the right way. This met our marks. The wrong one is Mg's."], "members": [{"member": "Hf0.5Zr0.5O2", "r²SCAN": -27.8, "PBEsol": -30.2, "LDA": -19.9, "HSE06": -35.6}, {"member": "HfO2", "r²SCAN": -24.4, "PBEsol": -24.5, "LDA": -13.9, "HSE06": -33.7}, {"member": "ZrO2", "r²SCAN+rVV10": 0.0, "PBEsol": -17.6, "LDA": -5.6, "HSE06": -27.7}]}, {"quantity": "the tetragonal (P4₂/nmc) phase's energy over the polar phase's, in meV per formula unit", "methods_and_checks": ["DFT, from structures that the learned potential PET-MAD proposed. Each semilocal functional has its own relaxations, and any other method is a single point on those of r²SCAN+rVV10. The nearest checks against measurements follow, for r²SCAN+rVV10. The tetragonal phase's energy over the monoclinic's at 0 K, against the heats of that change in hot HfO2 and ZrO2: 28% too high on 2 values (mark 30%); the change is 98% off. This missed our marks. Whether the dopants with which one lab found a high remanent polarisation (Y, La, Sr, Ba, Nd, Sm and Er) favour polar over monoclinic HfO2, at 6.25%, more than those with a low one (Al, Ga, In, Mg, Co and Ni): 42 of 42 pairs go the right way. This met our marks. The order within either group wasn't tested. Which way HfO2's phases move with more Y, Sr, Ba, Mg or Ce, against experiment: 5 of 6 go the right way. This met our marks. The wrong one is Mg's."], "members": [{"member": "Hf0.5Zr0.5O2", "note": "Its own record lists a doubt. The cell that is listed as tetragonal is so only on average. It has distorted with the cell's own period, and only 36% of the Hf and Zr that could have eight bonds keep them. An undistorted tetragonal phase would lie higher.", "r²SCAN": 10.6, "PBEsol": 5.7, "LDA": 1.0, "HSE06": 5.7}, {"member": "HfO2", "note": "Its own record lists a doubt. The cell that is listed as tetragonal is so only on average. It has distorted with the cell's own period, and only 31% of the Hf and Zr that could have eight bonds keep them. An undistorted tetragonal phase would lie higher.", "r²SCAN": 19.8, "PBEsol": 14.4, "LDA": 12.9, "HSE06": 12.1}, {"member": "ZrO2", "r²SCAN": 15.2, "PBEsol": 9.0, "LDA": -4.3, "HSE06": 11.8}]}, {"quantity": "the polar phase's gap, in eV", "methods_and_checks": ["DFT, from structures that the learned potential PET-MAD proposed. Each semilocal functional has its own relaxations, and any other method is a single point on those of r²SCAN+rVV10. The gap counts a defect's level. The nearest checks against measurements follow. The HSE06 gap, against a film of Hf0.5Zr0.5O2: 6% too high on 1 value (mark 10%). This met our marks."], "members": [{"member": "Hf0.5Zr0.5O2", "r²SCAN+rVV10": 3.27, "r²SCAN": 3.3, "PBEsol": 2.82, "LDA": 2.8, "HSE06": 4.01}, {"member": "HfO2", "r²SCAN+rVV10": 3.3, "r²SCAN": 3.33, "PBEsol": 2.85, "LDA": 2.83, "HSE06": 4.05}, {"member": "ZrO2", "r²SCAN+rVV10": 3.19, "r²SCAN": 3.22, "PBEsol": 2.76, "LDA": 2.73, "HSE06": 3.93}], "agreement": {"margin": 0.03, "all methods": {"on_each_member's_sign": {"agree": 3, "disagree": 0}, "on_each_pair's_order": {"agree": 2, "disagree": 0, "too_close_to_tell": 1}}, "r²SCAN against r²SCAN+rVV10": {"on_each_member's_sign": {"agree": 3, "disagree": 0}, "on_each_pair's_order": {"agree": 2, "disagree": 0, "too_close_to_tell": 1}, "mean_difference": 0.03, "mean_absolute_difference_as_percent_of_the_mean_size": 0.9, "mean_absolute_difference_in_changes_between_members_as_percent_of_their_mean_size": 0.0}, "PBEsol against r²SCAN+rVV10": {"on_each_member's_sign": {"agree": 3, "disagree": 0}, "on_each_pair's_order": {"agree": 2, "disagree": 0, "too_close_to_tell": 1}, "mean_difference": -0.443, "mean_absolute_difference_as_percent_of_the_mean_size": 13.6, "mean_absolute_difference_in_changes_between_members_as_percent_of_their_mean_size": 18.2}, "LDA against r²SCAN+rVV10": {"on_each_member's_sign": {"agree": 3, "disagree": 0}, "on_each_pair's_order": {"agree": 2, "disagree": 0, "too_close_to_tell": 1}, "mean_difference": -0.467, "mean_absolute_difference_as_percent_of_the_mean_size": 14.3, "mean_absolute_difference_in_changes_between_members_as_percent_of_their_mean_size": 9.1}, "HSE06 against r²SCAN+rVV10": {"on_each_member's_sign": {"agree": 3, "disagree": 0}, "on_each_pair's_order": {"agree": 2, "disagree": 0, "too_close_to_tell": 1}, "mean_difference": 0.743, "mean_absolute_difference_as_percent_of_the_mean_size": 22.8, "mean_absolute_difference_in_changes_between_members_as_percent_of_their_mean_size": 9.1}}}, {"quantity": "the barrier to uniform reversal across the cation planes, in meV per formula unit", "methods_and_checks": ["DFT, from structures that the learned potential PET-MAD proposed. Each semilocal functional has its own relaxations, and any other method is a single point on those of r²SCAN+rVV10. A barrier is its top over the starting state, so it leaves out the larger climb from any lower structure on the way. Barriers have no measured values. The nearest checks against measurements follow, for r²SCAN+rVV10. The steepest slope of a uniform reversal's energy against its polarisation, on the route where it's least, against the coercive fields along c of (111) HfO2 films with Ce, Y or Zr: 7.7 times as large on 5 values (mark 50%). This missed our marks. Films switch by nuclei and moving walls."], "members": [{"member": "Hf0.5Zr0.5O2", "r²SCAN+rVV10": 130.4, "r²SCAN": 141.7, "PBEsol": 131.7, "LDA": 127.1, "HSE06": 157.8}, {"member": "HfO2", "r²SCAN+rVV10": 144.0, "r²SCAN": 155.8, "PBEsol": 142.7, "LDA": 138.3, "HSE06": 170.2}, {"member": "ZrO2", "r²SCAN+rVV10": 115.1, "r²SCAN": 126.6, "PBEsol": 118.5, "LDA": 115.0, "HSE06": 144.9}], "agreement": {"margin": 2.0, "all methods": {"on_each_member's_sign": {"agree": 3, "disagree": 0}, "on_each_pair's_order": {"agree": 3, "disagree": 0}}, "r²SCAN against r²SCAN+rVV10": {"on_each_member's_sign": {"agree": 3, "disagree": 0}, "on_each_pair's_order": {"agree": 3, "disagree": 0}, "mean_difference": 11.5, "mean_absolute_difference_as_percent_of_the_mean_size": 8.9, "mean_absolute_difference_in_changes_between_members_as_percent_of_their_mean_size": 1.7}, "PBEsol against r²SCAN+rVV10": {"on_each_member's_sign": {"agree": 3, "disagree": 0}, "on_each_pair's_order": {"agree": 3, "disagree": 0}, "mean_difference": 1.13, "mean_absolute_difference_as_percent_of_the_mean_size": 1.5, "mean_absolute_difference_in_changes_between_members_as_percent_of_their_mean_size": 16.3}, "LDA against r²SCAN+rVV10": {"on_each_member's_sign": {"agree": 3, "disagree": 0}, "on_each_pair's_order": {"agree": 3, "disagree": 0}, "mean_difference": -3.03, "mean_absolute_difference_as_percent_of_the_mean_size": 2.3, "mean_absolute_difference_in_changes_between_members_as_percent_of_their_mean_size": 19.4}, "HSE06 against r²SCAN+rVV10": {"on_each_member's_sign": {"agree": 3, "disagree": 0}, "on_each_pair's_order": {"agree": 3, "disagree": 0}, "mean_difference": 27.8, "mean_absolute_difference_as_percent_of_the_mean_size": 21.4, "mean_absolute_difference_in_changes_between_members_as_percent_of_their_mean_size": 12.5}}}, {"quantity": "the barrier on the lowest free path found, in meV per formula unit", "methods_and_checks": ["DFT, from structures that the learned potential PET-MAD proposed. Each semilocal functional has its own relaxations, and any other method is a single point on those of r²SCAN+rVV10. A barrier is its top over the starting state, so it leaves out the larger climb from any lower structure on the way. On a free path the rows of atoms needn't reverse in step, so its barrier depends on the cell's size. The main method is r²SCAN+rVV10. The other methods have only the saddle that is highest in the main one. Barriers have no measured values. The nearest checks against measurements follow, for r²SCAN+rVV10. The steepest slope of a uniform reversal's energy against its polarisation, on the route where it's least, against the coercive fields along c of (111) HfO2 films with Ce, Y or Zr: 7.7 times as large on 5 values (mark 50%). This missed our marks. Films switch by nuclei and moving walls."], "members": [{"member": "Hf0.5Zr0.5O2", "note": "Not every route had a reversed state to search towards.", "r²SCAN+rVV10": 29.2, "r²SCAN": 34.8, "PBEsol": 30.0, "LDA": 27.5, "HSE06": 41.2}, {"member": "HfO2", "r²SCAN+rVV10": 30.4, "r²SCAN": 35.9, "PBEsol": 30.7, "LDA": 29.7, "HSE06": 41.3}, {"member": "ZrO2", "note": "Not every route had a reversed state to search towards.", "r²SCAN+rVV10": 27.0, "r²SCAN": 32.8, "PBEsol": 28.1, "LDA": 25.8, "HSE06": 39.4}], "agreement": {"margin": 2.0, "all methods": {"on_each_member's_sign": {"agree": 3, "disagree": 0}, "on_each_pair's_order": {"agree": 0, "disagree": 0, "too_close_to_tell": 3}}, "r²SCAN against r²SCAN+rVV10": {"on_each_member's_sign": {"agree": 3, "disagree": 0}, "on_each_pair's_order": {"agree": 1, "disagree": 0, "too_close_to_tell": 2}, "mean_difference": 5.63, "mean_absolute_difference_as_percent_of_the_mean_size": 19.5, "mean_absolute_difference_in_changes_between_members_as_percent_of_their_mean_size": 8.8}, "PBEsol against r²SCAN+rVV10": {"on_each_member's_sign": {"agree": 3, "disagree": 0}, "on_each_pair's_order": {"agree": 1, "disagree": 0, "too_close_to_tell": 2}, "mean_difference": 0.733, "mean_absolute_difference_as_percent_of_the_mean_size": 2.5, "mean_absolute_difference_in_changes_between_members_as_percent_of_their_mean_size": 23.5}, "LDA against r²SCAN+rVV10": {"on_each_member's_sign": {"agree": 3, "disagree": 0}, "on_each_pair's_order": {"agree": 1, "disagree": 0, "too_close_to_tell": 2}, "mean_difference": -1.2, "mean_absolute_difference_as_percent_of_the_mean_size": 4.2, "mean_absolute_difference_in_changes_between_members_as_percent_of_their_mean_size": 29.4}, "HSE06 against r²SCAN+rVV10": {"on_each_member's_sign": {"agree": 3, "disagree": 0}, "on_each_pair's_order": {"agree": 0, "disagree": 0, "too_close_to_tell": 3}, "mean_difference": 11.8, "mean_absolute_difference_as_percent_of_the_mean_size": 40.8, "mean_absolute_difference_in_changes_between_members_as_percent_of_their_mean_size": 44.1}}}, {"quantity": "the polarisation that reverses across the cation planes, in μC/cm²", "methods_and_checks": ["DFT, from structures that the learned potential PET-MAD proposed. Each semilocal functional has its own relaxations, and any other method is a single point on those of r²SCAN+rVV10. The nearest checks against measurements follow, for r²SCAN+rVV10. The polarisation by the tetragonal route, against spontaneous ones inferred from Y-doped HfO2 films: 12% off on 3 values (mark 20%). This met our marks. That polarisation, against √3 times the remanent one of (111) HfO2 films with Ce, Y or Zr: 2.1 times as large on 5 values (mark 20%); the changes are 46% off; 2 of 2 go the right way. This missed our marks. A remanent value counts only the part of a film that is polar and switches."], "members": [{"member": "Hf0.5Zr0.5O2", "r²SCAN+rVV10": 63.5, "r²SCAN": 65.0, "PBEsol": 63.4, "LDA": 63.1}, {"member": "HfO2", "r²SCAN+rVV10": 64.5, "r²SCAN": 66.0, "PBEsol": 64.3, "LDA": 63.9}, {"member": "ZrO2", "r²SCAN+rVV10": 62.9, "r²SCAN": 64.6, "PBEsol": 62.9, "LDA": 62.7}], "agreement": {"margin": 0.3, "all methods": {"on_each_member's_sign": {"agree": 3, "disagree": 0}, "on_each_pair's_order": {"agree": 3, "disagree": 0}}, "r²SCAN against r²SCAN+rVV10": {"on_each_member's_sign": {"agree": 3, "disagree": 0}, "on_each_pair's_order": {"agree": 3, "disagree": 0}, "mean_difference": 1.57, "mean_absolute_difference_as_percent_of_the_mean_size": 2.5, "mean_absolute_difference_in_changes_between_members_as_percent_of_their_mean_size": 12.5}, "PBEsol against r²SCAN+rVV10": {"on_each_member's_sign": {"agree": 3, "disagree": 0}, "on_each_pair's_order": {"agree": 3, "disagree": 0}, "mean_difference": -0.1, "mean_absolute_difference_as_percent_of_the_mean_size": 0.2, "mean_absolute_difference_in_changes_between_members_as_percent_of_their_mean_size": 12.5}, "LDA against r²SCAN+rVV10": {"on_each_member's_sign": {"agree": 3, "disagree": 0}, "on_each_pair's_order": {"agree": 3, "disagree": 0}, "mean_difference": -0.4, "mean_absolute_difference_as_percent_of_the_mean_size": 0.6, "mean_absolute_difference_in_changes_between_members_as_percent_of_their_mean_size": 25.0}}}]}